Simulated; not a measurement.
{"formula": "Sc6RuP2", "space_group": "P-62m", "property": "magnetic ordering temperature, exchange couplings and magnons", "method": {"name": "r²SCAN linear response, with a classical Monte Carlo", "program": "The DFT code and UppASD 6.0.2"}, "notes": ["The spins are turned slightly, with all the electrons free to relax, and the energy is mapped on E = −Σ J e·e over pairs of unit vectors, so a positive J favours parallel spins.", "The response is on a k-mesh of 637 points, with 102 empty bands and a smearing of 0.1 eV.", "The model leaves out anisotropy, which can hold a collinear order against a small gain.", "The Curie–Weiss temperature is much rougher than an ordering temperature, and can have the wrong sign where couplings compete.", "A coupling's neighbours are the number of such pairs that an atom of its first site has, on average.", "An element's sites are numbered as they come in the structure."], "caution": "Some of these results are doubtful; see the notes after them.", "structure": {"cell": {"a": 7.209, "c": 3.852}, "sites": [["Sc", "3f", 0.4119, 0, 0], ["Sc", "3g", 0.7483, 0, 0.5], ["Ru", "1a", 0, 0, 0], ["P", "2d", "1/3", "2/3", 0.5]], "relaxed_in": "r²SCAN", "starting_structure": "a calculated one from the Open Quantum Materials Database"}, "values": {"curie_temperature_K": null, "mean_field_temperature_K": null, "curie_weiss_temperature_K": 221, "model_keeps_the_order": false, "magnon_bandwidth_meV": null, "mean_spins_with_what_they_induce_μB": {"Sc1": 0.93}, "chief_couplings": [{"pair": "Sc1–Sc1", "distance_Å": 3.77, "neighbours": 4, "J_meV": 9.2}, {"pair": "Sc1–Sc1", "distance_Å": 3.85, "neighbours": 2, "J_meV": 20.2}, {"pair": "Sc1–Sc1", "distance_Å": 5.14, "neighbours": 2, "J_meV": -12.3}, {"pair": "Sc1–Sc1", "distance_Å": 5.39, "neighbours": 8, "J_meV": 2.9}, {"pair": "Sc1–Sc1", "distance_Å": 6.43, "neighbours": 4, "J_meV": -3.0}, {"pair": "Sc1–Sc1", "distance_Å": 7.21, "neighbours": 2, "J_meV": -4.7}, {"pair": "Sc1–Sc1", "distance_Å": 7.21, "neighbours": 4, "J_meV": 1.3}, {"pair": "Sc1–Sc1", "distance_Å": 7.7, "neighbours": 2, "J_meV": -5.0}]}, "ground_state": {"method": "r²SCAN", "program": "dft", "energy_above_hull_meV_per_atom": 56, "magnetic_order": "ferromagnetic", "kind_of_order_is_decided_in_this_method": false}, "notes_on_the_results": {"notes": ["In this calculation it is a metal. The moment on Sc2 (0.19 μB) counts as induced, and not as a spin.", "All of one atom's couplings add up to: Sc1 +57.1 meV. The model fades them out between 7 and 14 Å, and each sum is of the faded ones, though the chief couplings are given whole.", "Cooled in UppASD, the model ends in a spiral or canted state, 10 meV per spin below this order. That gain is 26.3% of the cooled state's energy. In that state the Sc1–Sc1 pairs at 5.14 Å that are parallel in this order have a mean cosine of −0.50, and the Sc1–Sc1 pairs at 7.21 Å that are parallel in this order have a mean cosine of −0.33.", "In a classical Monte Carlo (UppASD) the cooled state orders at 111 K, against 300 K in mean field. Since that state isn't the collinear order that was calculated, neither of its temperatures is given as a value. Couplings from small turns may not hold so far from the calculated order, so they suggest only that turning some spins would lower it. Moments this small change their size as they turn, which the model leaves out, so the temperatures may be wrong by a factor of two or more.", "The remaining notes are on the crystal's structure and ground state.", "The magnetic order is undecided, since the lowest states are too close to rank with confidence. DFT often gives a metal weak moments that the real one lacks, so this one's may not be real."]}, "run_times": {"this_property": ["r²SCAN single point (9 atoms, 112 k-points, spin-polarised, light settings): 17 s on 4 vCPUs (AMD EPYC).", "r²SCAN single point with exchange couplings (9 atoms, 637 k-points, spin-polarised): 14 min on 16 vCPUs (AMD EPYC).", "UppASD, classical Heisenberg Monte Carlo temperature scan with the model's ground state (3 spins and 291 couplings per cell, supercells of some thousands of spins): 37 s on 16 vCPUs (AMD EPYC).", "Together these used 4.0 vCPU-hours."]}}